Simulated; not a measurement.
{"title": "A matched pair for the selective deposition of Mo: MoCl₅, with SiMe₃(NMe₂) as the inhibitor, on Mo(110) and on bare HfO₂", "precursor": "MoCl₅ [molybdenum pentachloride]", "inhibitor": "SiMe₃(NMe₂) [(dimethylamino)trimethylsilane]", "co-reactant": "H₂ [hydrogen]", "series": ["Selective deposition: MoCl₅ [molybdenum pentachloride], after SiMe₃(NMe₂) [(dimethylamino)trimethylsilane], on two surfaces. The first is bare Mo(110), and the second is each member in turn"], "method": "Plane-wave PAW DFT, on periodic slabs. Learned potentials quenched any glass and proposed the poses and paths, and r²SCAN+rVV10 refined the lowest, so it gives the structures, bond lengths and charges. The other functionals' energies are single points on those structures, with hybrids only where the slab has a gap. A lower pose or path may exist, and only a few sorts of first reaction were searched. On a layer those were up to three sorts at what is left of the surface, and one attack on the inhibitor.", "known_errors": "Such calculations failed our test of whether they predict a measured selectivity. A kinetic rule, which we fixed beforehand, turned their energies into a call of growth on one surface, on the other, or with no selectivity. It was right for 22 of 50 published cases (44%), where always saying “no selectivity” is right for 25. Of the 25 selective cases it got 6 and had 3 backwards, and it called 9 of the other 25 selective. Where all the functionals agreed it was right for 19 of 38. On 24 further cases it got 11, as does that same guess. This tests the slabs, the energies and that rule together, and says nothing of any one energy's accuracy. The simpler comparisons of rates that are given here weren't tested themselves, and neither they nor the methods' agreement should be read as a forecast of whether or where a film grows. Each surface is one small, ideal patch, which is taken to stay as it is. A rate is that of the most reactive site that was found, however scarce, so a face with few such sites can seem as reactive as one with many. Steps, grain boundaries, dirt, later reactions, the precursor's decomposition in the gas and the growth of nuclei are left out, so a ratio of first steps' rates isn't a film's selectivity. This method's transition states missed our check against measurements: r²SCAN+rVV10 put 18 of 19, mostly of small molecules on silicon and metals, lower against the gas than experiments do, and was off by 0.38 eV on average (76% of their mean size, or 3.7 decades in a rate at 250 °C), and rev-vdW-DF2 by 0.30 eV (59%). A second check judged r²SCAN+rVV10's mean errors by pass marks that we fixed beforehand. Its measurements are mostly of small molecules, and its desorptions mostly of weakly bound ones, near 200 K. The 55 free-energy barriers to desorption from metals were 22% off, mostly too high, which passes, but is no better than guessing one value for all (rev-vdW-DF2 was 30% off, mostly too low, and misses). Without Au and Ag r²SCAN+rVV10's error is 32%, which would miss. The 31 on bare oxides and graphite were 18% off, which passes (rev-vdW-DF2 was 29% off, and misses). The 20 prefactors of desorption were 1.5 decades off, mostly too high, which only just passes, but is no better than guessing one value for all. The 16 free-energy barriers to a first reaction on metals were 26% off, mostly too low, which misses (rev-vdW-DF2 was 26% off, mostly too low, and misses). The 14 free-energy barriers to a layer's decomposition on metals were 51% off, mostly too high, which misses, and is no better than guessing one value for all (rev-vdW-DF2 was 50% off, and misses). The worst was four times too high, in a perfect layer that left its fragments no free site, and 3 more layers gave no value. The 10 chances that a precursor reacts at a collision were 4.2 decades off, too high in 8, which misses, and is no better than guessing one value for all (rev-vdW-DF2 was 4.0 decades off, too high in 8, and misses). About half of those references are our estimates from the dose that saturates a face, whereas the calculation is for its best site. The 12 chances that H₂ or CH₄ reacts at a collision with a metal were 1.6 decades off, too high in 12, which passes (rev-vdW-DF2 was 1.0 decades off, too high in 10, and passes). The 43 full layers' densities were 27% off, which misses. On metals the outcome was right for 42 of 43 molecules that react on heating, and 18 of 27 that leave whole, which misses. Another 5 of its slowest cases hadn't ended. No rate was checked for a precursor of Mo, Ru or Hf, on a native oxide, or for any precursor on a layer.", "definitions": "Energies are electronic ones, in eV, with no zero-point term. A binding energy, a top and a reaction energy count from the surface and the molecule apart, and are negative where they lie lower. A reaction's top is its highest saddle, or what stands in for one, and its products may lie higher still. Its barrier is that top above the whole molecule's bound state, as it's given. No barrier was searched between that state and the gas or a path's start, so the desorption barrier is taken as the binding's size. A reaction's values are those of the site where its path was followed, and its product may lie lower at another. A table of the fastest reaction's rates takes each method's own fastest at each temperature. But on a layer each reaction's way in from the gas was followed too, and gives the top where it's the harder step. A layer's loss counts from the intact layer, with any co-reactant apart. It's that of one of the better-held molecules, so a weaker one may go sooner, and the last ones later. A method that has no value for it is given r²SCAN+rVV10's in the fates. Those and the uptakes are a freshly dosed layer's, before any co-reactant. A star marks what is bound to the surface, and ·H a molecule or ligand that has taken up a hydrogen.", "rates": {"about": "Rates are by transition-state theory, from each named method's energies on r²SCAN+rVV10's structures, with a value for each temperature. The spread is the range of the methods' logarithms. rev-vdW-DF2 and optB88-vdW are close kin, so their agreement shows little. Gases are ideal, with their translation, rigid rotation, symmetry number and spin. Calculated vibrations are r²SCAN+rVV10's harmonic ones, of the whole molecule and of the surface's light atoms that it engages. A small imaginary one counts as real, and any under 50 cm⁻¹ is raised to that. Vibrations from the clean face are r²SCAN+rVV10's harmonic ones for the same sort of state without the inhibitor, so they leave out any entropy that crowding takes. Estimated vibrations come from a rule of ours, which turns a gas's rigid motions into soft vibrations and is fitted to calculated ones, so their prefactors are only typical ones. On 919 calculated states, most of them outside that fit, it misses the free energy's thermal part by 12% on average (about 13-fold in a rate at 280 °C), and by far more with bulky ligands, so it's shifted to match a like calculated state where there is one. Every site is taken to cover 0.2 nm², to match the calculated one, to ignore its neighbours and to trap each molecule that strikes it while it's empty. Desorption follows from that by detailed balance. “At once” marks a constant over kT/h, about 10¹³ s⁻¹, where this theory fails and no spread is given. A reaction's rate is how fast an unreacted site is converted for good, if that were its only reaction. A product can fall back until its by-product leaves, or until a further step uses it up, which is assumed to take a second. Only the time that a site spends unreacted is counted, so a rate can exceed that step's. A reaction with no barrier, whose product lies below the bound molecule, is taken straight from the gas, with no wait as that molecule, so its rate is an upper limit. A layer's group that leaves as a molecule counts as lost only once it's in the gas. An H atom that splits off an arriving molecule on a metal is assumed not to return. The rate includes the wait for a molecule, so it can't exceed the collisions, and methods that all reach that limit may still differ on the barrier. Tunnelling, other conformers and a weakly bound molecule's free gliding are left out, so the spread isn't the whole error. These are single steps on an ideal face, and not rates of growth.", "celsius": [250, 400, 550], "pressures_Pa": {"precursor": 10, "inhibitor": 100, "co-reactant": 100}}, "surfaces": {"Mo(110)": {"is": "bare Mo(110)", "work_function_eV": {"r²SCAN+rVV10": 4.74}}, "bare HfO₂": {"is": "bare amorphous HfO₂", "note": "This is one patch of 1.2 nm² of one glass, whose sites differ from each other and from other patches'.", "slab's_band_edges_from_the_vacuum_eV": {"r²SCAN+rVV10": {"highest_filled": -7.09, "lowest_empty": -2.8}, "HSE06-D3(BJ)": {"highest_filled": -7.79, "lowest_empty": -2.43}}}}, "precursor_on_the_clean_surfaces": {"Mo(110)": {"cell": "1.12 nm², 64 atoms before the gas, 3×3 k-points and 510 eV", "doubts": ["Some of these results are doubtful; see the notes after them."], "whole_molecule": {"held_by": "4 bonds between its Mo and the face's Mo and 8 bonds between its Cl and the face's Mo", "shortest_distances_Å": {"its Mo to the face's Mo": 2.58, "its Cl to the face's Mo": 2.41}, "its_most_stretched_bond": "Mo–Cl, by 16%", "bader_charge_of_the_bound_molecule_e": -1.8, "binding_energy_eV": {"r²SCAN+rVV10": -6.78, "rev-vdW-DF2": -6.31, "optB88-vdW": -6.23, "spread": "0.55 eV (8%)"}, "vibrations": "calculated", "desorption": {"log10_prefactor_per_second_at_400_C": 17.4, "log10_rate_constant_per_second": {"r²SCAN+rVV10": [-46.6, -32.3, -23.3], "rev-vdW-DF2": [-42.0, -28.8, -20.4], "optB88-vdW": [-41.3, -28.2, -19.9], "spread": [5.3, 4.1, 3.4]}}}, "fastest_reaction_by_r²SCAN+rVV10_at_400_C": {"equation": "MoCl₅ → MoCl₄* + Cl*", "doubts": ["Some of these results are doubtful; see the notes after them."], "sort": "scission of its Mo–Cl bond", "bader_charge_of_the_gas's_atoms_at_its_end_e": -2.19, "reaction_energy_eV": {"r²SCAN+rVV10": -7.56, "rev-vdW-DF2": -6.98, "optB88-vdW": -6.85, "spread": "0.71 eV (9%)"}, "vibrations": "calculated", "notes_on_the_results": {"doubts": ["No barrier was found on the path to its product, so its rate is an upper limit."]}}, "notes_on_the_results": {"doubts": ["The search for poses also met a reacted state (MoCl₅ → MoCl₃* + Cl* + Cl*) at about -7.7 eV in r²SCAN+rVV10, below the bound molecule and every product on the surface that is given. No path to it is given, so the molecule may be held more firmly than these values and rates suggest."]}}, "bare HfO₂": {"cell": "1.19 nm², 93 atoms before the gas, 1×1 k-points and 540 eV", "whole_molecule": {"held_by": "2 bonds between its Mo and the face's O and 3 bonds between its Cl and the face's Hf", "shortest_distances_Å": {"its Mo to the face's O": 1.86, "its Cl to the face's Hf": 2.57}, "its_most_stretched_bond": "Mo–Cl, by 16%", "bader_charge_of_the_bound_molecule_e": -0.37, "binding_energy_eV": {"r²SCAN+rVV10": -3.35, "rev-vdW-DF2": -2.83, "optB88-vdW": -3.04, "HSE06-D3(BJ)": -3.57, "spread": "0.74 eV (22%)"}, "vibrations": "calculated", "desorption": {"log10_prefactor_per_second_at_400_C": 18.3, "log10_rate_constant_per_second": {"r²SCAN+rVV10": [-12.7, -5.7, -1.4], "rev-vdW-DF2": [-7.6, -1.8, 1.8], "optB88-vdW": [-9.7, -3.4, 0.5], "HSE06-D3(BJ)": [-14.7, -7.3, -2.7], "spread": [7.1, 5.5, 4.5]}}}, "fastest_reaction_by_r²SCAN+rVV10_at_400_C": {"equation": "MoCl₅ → MoCl₄* + Cl*", "doubts": ["Some of these results are doubtful; see the notes after them."], "sort": "scission of its Mo–Cl bond", "bader_charge_of_the_gas's_atoms_at_its_end_e": -0.37, "reaction_energy_eV": {"r²SCAN+rVV10": -3.83, "rev-vdW-DF2": -3.3, "optB88-vdW": -3.52, "HSE06-D3(BJ)": -4.25, "spread": "0.95 eV (25%)"}, "vibrations": "calculated", "notes_on_the_results": {"doubts": ["No barrier was found on the path to its product, so its rate is an upper limit.", "Its reaction energy is that of a lower form of the product, to which no way was calculated."]}}}}, "inhibitor_on_the_clean_surfaces": {"Mo(110)": {"cell": "1.12 nm², 64 atoms before the gas, 3×3 k-points and 510 eV", "whole_molecule": {"held_by": "1 bond between its N and the face's Mo", "shortest_distances_Å": {"its N to the face's Mo": 2.45}, "its_most_stretched_bond": "Si–N, by 5%", "bader_charge_of_the_bound_molecule_e": -0.12, "binding_energy_eV": {"r²SCAN+rVV10": -1.33, "rev-vdW-DF2": -1.1, "optB88-vdW": -1.15, "spread": "0.23 eV (17%)"}, "vibrations": "calculated", "desorption": {"log10_prefactor_per_second_at_400_C": 18.3, "log10_rate_constant_per_second": {"r²SCAN+rVV10": [6.1, 8.9, 10.6], "rev-vdW-DF2": [8.4, 10.6, 12.0], "optB88-vdW": [7.9, 10.3, 11.7], "spread": [2.3, 1.7, 1.4]}}}, "fastest_reaction_by_r²SCAN+rVV10_at_400_C": {"equation": "SiMe₃(NMe₂) → C₅H₁₄NSi* + H*, by C–H scission", "doubts": ["Some of these results are doubtful; see the notes after them."], "sort": "scission of one of its C–H bonds", "lengths_at_its_top_Å": {"C–H, parting": 1.43}, "bader_charge_of_the_gas's_atoms_at_its_end_e": -1.11, "reaction_energy_eV": {"r²SCAN+rVV10": -2.35, "rev-vdW-DF2": -2.03, "optB88-vdW": -1.97, "spread": "0.38 eV (16%)"}, "vibrations": "calculated", "log10_prefactor_per_second_at_400_C": 12.0, "notes_on_the_results": {"doubts": ["By r²SCAN+rVV10 at 400 °C its H could return within a second, so its rate holds only if that H is carried off.", "Its reaction energy is that of a lower form of the product, to which no way was calculated."]}}, "other_reactions": [{"equation": "SiMe₃(NMe₂) → SiC₄H₁₂N* + CH₃*", "doubts": ["Some of these results are doubtful; see the notes after them."], "r²SCAN+rVV10": {"reaction_energy_eV": -2.36}, "notes_on_the_results": {"doubts": ["At 400 °C its product mostly falls back.", "Its reaction energy is that of a lower form of the product, to which no way was calculated."]}}, {"equation": "SiMe₃(NMe₂) → SiMe₃* + NMe₂*", "doubts": ["Some of these results are doubtful; see the notes after them."], "r²SCAN+rVV10": {"reaction_energy_eV": -2.42}, "notes_on_the_results": {"doubts": ["No path was found.", "On its path the molecule comes near its periodic image, so the values include that contact."]}}]}, "bare HfO₂": {"cell": "1.19 nm², 93 atoms before the gas, 1×1 k-points and 540 eV", "whole_molecule": {"held_by": "1 bond between its N and the face's Hf", "shortest_distances_Å": {"its N to the face's Hf": 2.37}, "its_most_stretched_bond": "Si–N, by 6%", "bader_charge_of_the_bound_molecule_e": 0.08, "binding_energy_eV": {"r²SCAN+rVV10": -1.8, "rev-vdW-DF2": -1.54, "optB88-vdW": -1.76, "HSE06-D3(BJ)": -1.94, "ωB97M-V": -1.91, "spread": "0.40 eV (22%)"}, "vibrations": "calculated", "desorption": {"log10_prefactor_per_second_at_400_C": 18.8, "log10_rate_constant_per_second": {"r²SCAN+rVV10": [3.0, 6.6, 8.8], "rev-vdW-DF2": [5.5, 8.5, 10.4], "optB88-vdW": [3.4, 6.8, 9.0], "HSE06-D3(BJ)": [1.7, 5.5, 7.9], "ωB97M-V": [2.0, 5.8, 8.1], "spread": [3.8, 3.0, 2.5]}}}, "fastest_reaction_by_r²SCAN+rVV10_at_400_C": {"equation": "SiMe₃(NMe₂) → SiMe₃* + NMe₂*", "doubts": ["Some of these results are doubtful; see the notes after them."], "sort": "scission of its Si–NMe₂ bond", "lengths_at_its_top_Å": {"Si–N, parting": 2.3, "Si–O, forming": 1.78, "N–Hf, forming": 2.21}, "bader_charge_of_the_gas's_atoms_at_its_end_e": 0.28, "reaction_energy_eV": {"r²SCAN+rVV10": -2.64, "rev-vdW-DF2": -2.24, "optB88-vdW": -2.5, "HSE06-D3(BJ)": -2.84, "ωB97M-V": -2.77, "spread": "0.60 eV (23%)"}, "vibrations": "calculated", "log10_prefactor_per_second_at_400_C": 11.1, "notes_on_the_results": {"doubts": ["A path with a saddle 0.20 eV lower was passed over, for its poorer product or its other stages.", "Its reaction energy is that of a lower form of the product, to which no way was calculated."]}}}}, "inhibitor_layers": {"Mo(110)": {"form": "a layer of SiC₅H₁₄N from SiMe₃(NMe₂), held by C–Mo and N–Mo bonds (SiMe₃(NMe₂) → SiC₅H₁₄N* + ½ H₂)", "molecules_in_the_cell": 3, "molecules_per_nm2": 2.0, "height_Å": 5.5, "bonds_to_the_face": {"C–Mo": {"for_each_molecule": 2.3, "mean_Å": 2.36}, "N–Mo": {"for_each_molecule": 1.0, "mean_Å": 2.44}}, "share_of_the_face_hidden_from_above": 0.82, "widest_opening_from_above_Å": 1.9, "widest_opening_with_one_missing_Å": 7.2, "loss_by_heat": {"equation": "C₅H₁₄NSi* → CH₂* + C₄H₁₂NSi*", "doubts": ["Only the scission of one of each molecule's Si–C bonds was searched. Its other bonds may part far sooner.", "Some of these results are doubtful; see the notes after them."], "reaction_energy_eV": {"r²SCAN+rVV10": -0.34, "rev-vdW-DF2": -0.27, "optB88-vdW": -0.13, "spread": "0.21 eV (62%)"}, "vibrations": "calculated and estimated", "log10_rate_of_crossing_its_top_per_molecule_per_second": {"r²SCAN+rVV10": [10.1, 10.6, 11.0], "rev-vdW-DF2": [10.3, 10.8, 11.1], "optB88-vdW": [9.4, 10.1, 10.5], "spread": [0.9, 0.7, 0.6]}, "notes_on_the_results": {"doubts": ["By r²SCAN+rVV10 at 400 °C its product mostly falls back, so its rate of crossing is an upper limit on its decomposing by this path.", "In C₅H₁₄NSi* → CH₂* + C₄H₁₂NSi* nothing was followed to the gas. Its products lie where the path ended, which may be far above their lowest places. So the molecule may decompose nearly as fast as it crosses that top."]}}, "loss_by_H₂": {"equation": "C₅H₁₄NSi* + H₂ → SiMe₃(NMe₂) + H*", "doubts": ["Some of these results are doubtful; see the notes after them."], "reaction_energy_with_the_by_product_in_the_gas_eV": {"r²SCAN+rVV10": 0.46, "rev-vdW-DF2": 0.46, "optB88-vdW": 0.58, "spread": "0.12 eV (26%)"}, "vibrations": "calculated", "notes_on_the_results": {"doubts": ["Its path passes through a minimum at -1.47 eV in r²SCAN+rVV10, and its rate includes the wait there, with another state's vibrations standing in for that minimum's.", "This is of H₂'s binding. The bound molecule has a bond far longer than in the gas (H–H, by 25%), so it's only loosely called whole.", "The layer is crowded, in that its weakest molecule gains 0.4 eV less than a lone one in r²SCAN+rVV10. Any one molecule's loss can relieve that, so a fast loss may only thin the layer."]}}}, "bare HfO₂": {"form": "a layer of SiC₃H₉ and C₂H₆N from SiMe₃(NMe₂), held by Si–O bonds (SiMe₃(NMe₂) → SiC₃H₉* + C₂H₆N*)", "doubts": ["Some of these results are doubtful; see the notes after them."], "molecules_in_the_cell": 1, "molecules_per_nm2": 0.8, "height_Å": 3.9, "bonds_to_the_face_of_its_largest_fragment": {"Si–O": {"for_each_molecule": 1.0, "mean_Å": 1.68}}, "share_of_the_face_hidden_from_above": 0.43, "widest_opening_from_above_Å": 6.2, "notes_on_the_results": {"doubts": ["The layer that we call full hides 43% of the face, not counting the face's own groups, and has an opening 6.2 Å wide. One more molecule can be added, and only our criterion on its energy stops the layer there.", "Its first molecule's energy is -2.20 eV in r²SCAN+rVV10, where the separate calculation of its reactions on the clean face gave -2.64, at another site or in another pose or cell."]}}}, "precursor_on_a_full_layer": {"bare HfO₂": {"note": "These take the layer as given, though r²SCAN+rVV10 doesn't show it to stay at 550 °C.", "cell": "1.19 nm², with 115 atoms in the slab and its layer, 1×1 k-points and a cutoff of 540 eV", "doubts": ["Some of these results are doubtful; see the notes after them."], "not_searched": ["The products of scission of its Mo–Cl bond were only the bound precursor, with a bridging ligand."], "whole_molecule": {"held_by": "bonding of its Mo to the face's O and bonding of its Cl to the face's Hf", "shortest_distances_Å": {"its Cl to the face's Hf": 2.51, "its Mo to the face's O": 1.76}, "height_of_its_Mo_above_the_undisturbed_layer's_highest_heavy_atom_Å": -1.3, "bader_charge_of_the_bound_molecule_e": -0.5, "binding_energy_eV": {"r²SCAN+rVV10": -3.12, "rev-vdW-DF2": -2.69, "optB88-vdW": -3.02, "HSE06-D3(BJ)": -3.54, "spread": "0.85 eV (27%)"}, "vibrations": "estimated", "desorption": {"log10_prefactor_per_second_at_400_C": 16.8, "log10_rate_constant_per_second": {"r²SCAN+rVV10": [-11.9, -5.4, -1.4], "rev-vdW-DF2": [-7.7, -2.2, 1.2], "optB88-vdW": [-10.9, -4.7, -0.8], "HSE06-D3(BJ)": [-15.9, -8.6, -4.0], "spread": [8.2, 6.4, 5.2]}}}, "notes_on_the_results": {"doubts": ["Other bonds changed too, or an inhibitor was pushed up, and the energies include that."]}}}, "precursor_on_a_layer_with_one_molecule_missing": {"Mo(110)": {"note": "These take the layer as given, though r²SCAN+rVV10 doesn't show it to stay at 250 or 400 or 550 °C.", "cell": "1.54 nm², with 130 atoms in the slab and its layer, 2×2 k-points and a cutoff of 510 eV", "not_searched": ["No further reaction was searched, since in the learned potential the precursor reacts freely with the face itself."], "whole_molecule": {"held_by": "bonding of its Mo to the face's Mo and bonding of its Cl to the face's Mo", "shortest_distances_Å": {"its Cl to the face's Mo": 2.45, "its Mo to the face's Mo": 2.63}, "height_of_its_Mo_above_the_undisturbed_layer's_highest_heavy_atom_Å": -2.5, "bader_charge_of_the_bound_molecule_e": -1.97, "binding_energy_eV": {"r²SCAN+rVV10": -7.35, "rev-vdW-DF2": -6.75, "optB88-vdW": -6.74, "spread": "0.61 eV (8%)"}, "vibrations": "estimated", "desorption": {"log10_prefactor_per_second_at_400_C": 18.1, "log10_rate_constant_per_second": {"r²SCAN+rVV10": [-51.4, -35.9, -26.1], "rev-vdW-DF2": [-45.7, -31.4, -22.4], "optB88-vdW": [-45.6, -31.4, -22.4], "spread": [5.8, 4.5, 3.7]}}}, "fastest_reaction_by_r²SCAN+rVV10_at_400_C": {"equation": "MoCl₅ → MoCl₄* + Cl*", "doubts": ["Some of these results are doubtful; see the notes after them."], "sort": "scission of its Mo–Cl bond", "reaction_energy_eV": {"r²SCAN+rVV10": -7.4, "rev-vdW-DF2": -6.86, "optB88-vdW": -6.82, "spread": "0.58 eV (8%)"}, "vibrations": "from the clean face and estimated", "notes_on_the_results": {"doubts": ["No barrier was found on the path to its product, so its rate is an upper limit.", "That nothing hinders its way from the gas is the learned potential's finding alone."]}}, "other_reactions": [{"equation": "MoCl₅ → its products* (Mo–Cl parted)", "doubts": ["Some of these results are doubtful; see the notes after them."], "r²SCAN+rVV10": {"reaction_energy_eV": -7.59}, "notes_on_the_results": {"doubts": ["No barrier was found.", "That nothing hinders its way from the gas is the learned potential's finding alone."]}}]}, "bare HfO₂": "The cell holds one molecule, so this is the clean surface."}, "comparison": {"about": "These are calculated steps on ideal slabs, and no forecast of whether or where a film grows, even where the methods agree. A rule that we built on such steps called 22 of 50 published cases of selective deposition rightly (44%), where always saying “no selectivity” gets 25. What follows comes from the same states as the rates above. The precursor's uptake is how often an empty site gains it for at least a second. Where the bound molecule stays that long, every collision is assumed to count, less any that a calculated saddle before that state turns back. Otherwise it's the collisions times the chance of its likeliest reaction that leaves its central atom there. It has a range where a product can fall back or carry that atom off, or where the whole molecule, if it ignored its neighbours, would fill most sites but leaves within a second, as the further step that uses that state up takes a second or no time. Where r²SCAN+rVV10 has a by-product leave within that second, its calculated exit is the further step, and gives no range. By our own criterion the inhibitor stays where a lone molecule takes the layer's form within 100 s at 100 Pa, and then can't return to the gas within a second. A form that loses an H to a metal, or an acidic one to a bare metallic nitride's N or a metal's adsorbed O (whose hop to the metal is assumed), stays instead unless it's over 0.2 eV uphill in free energy, with that H adsorbed or gone as H₂ at 0.1 Pa, and always where we lack the H's energy. The layer is then taken to be complete, unless heat removes one of its molecules, or takes one over the top of a scission on a metal (other than a β hydrogen's), within a second, which may only thin it, and the precursor then has no rate. Nor has it where a form that wouldn't last crosses such a top, or loses one of two fragments other than H, sooner than it returns to the gas. Otherwise, where no form stays the surface is taken to be clean, though a few molecules may still break there, and where only another form does, whose layer wasn't calculated, the precursor has no rate. A layer is full by our own cut-off on what a further molecule gains, and a missing molecule's site is as it was before the inhibitor came. Further bonds, cross-links and reactions of a molecule's leftover ligands are left out, and only a few sorts of loss were searched. A form that has given off a by-product is assumed not to return, though on a hydroxylated oxide it might, by taking a neighbouring OH's proton.", "the_inhibitor's_fate": {"Mo(110)": {"note": "These leave out a possible way of decomposing, which wasn't searched.", "r²SCAN+rVV10": ["thins or decomposes", "thins or decomposes", "thins or decomposes"], "rev-vdW-DF2": ["thins or decomposes", "thins or decomposes", "thins or decomposes"], "optB88-vdW": ["thins or decomposes", "thins or decomposes", "thins or decomposes"]}, "bare HfO₂": {"note": "These leave out its decomposition, which has no calculated rate.", "r²SCAN+rVV10": ["stays", "stays", "doesn't stay"], "rev-vdW-DF2": ["stays", "stays", "doesn't stay"], "optB88-vdW": ["stays", "stays", "doesn't stay"], "HSE06-D3(BJ)": ["stays", "stays", "stays"], "ωB97M-V": ["stays", "stays", "doesn't stay"]}}, "log10_of_the_precursor's_uptake_on_Mo(110)_over_that_on_bare HfO₂": {"without the inhibitor": {"r²SCAN+rVV10": [0.0, 0.0, 0.0], "rev-vdW-DF2": [0.0, 0.0, 0.0], "optB88-vdW": [0.0, 0.0, 0.0], "spread": [0.0, 0.0, 0.0]}}, "at_400_C": {"without the inhibitor": "By r²SCAN+rVV10, on Mo(110) the precursor binds by 6.8 eV and stays, and is assumed to be taken up at every collision, which is an upper limit, as any barrier on its way in is left out. On bare HfO₂ the precursor binds by 3.4 eV and stays, and is assumed to be taken up at every collision, which is an upper limit, as any barrier on its way in is left out. Its calculated uptake is within tenfold on the two by all 3 methods. It's over 1 s⁻¹ on both by all 3 methods."}}, "run_times": {"about": "Measured hours of all the calculations that this pair draws on, most of which other records share. A card is a GPU.", "programs": ["dft", "dft", "PET-MAD-S 1.6.0", "simple-dftd3 1.7"], "r²SCAN+rVV10": {"core_hours": 1500.53}, "rev-vdW-DF2": {"core_hours": 121.69}, "optB88-vdW": {"core_hours": 114.14}, "HSE06-D3(BJ)": {"core_hours": 74.75, "card_hours": 0.01}, "ωB97M-V": {"core_hours": 113.32, "card_hours": 0.02}, "searches, and other runs": {"core_hours": 386.45, "card_hours": 0.16}}}